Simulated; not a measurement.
{"formula": "La4Ge3", "space_group": "I-43d", "property": "phonon-limited electrical resistivity", "method": {"name": "An attempt at harmonic phonons and their coupling to the electrons by linear response in r²SCAN, without spin–orbit coupling, and then at the Boltzmann equation, whose result our own script scales to the converged plasma energy", "program": "dft"}, "notes": ["The DFT code relaxed the crystal again in r²SCAN, where its volume is the same. Linear response gave its harmonic phonons and their coupling to the electrons, on a mesh that stands for a supercell 16 Å wide. The electrons' smearing of 0.4 eV, with which the phonons were calculated, can hide a weak charge-density wave. For the sums over the Fermi surface, the phonons and their coupling were interpolated onto a much denser mesh."], "caution": "Some of these results are doubtful; see the notes after them.", "structure": {"cell": {"a": 9.397}, "sites": [["La", "16c", 0.0656, 0.0656, 0.0656], ["Ge", "12a", 0.375, 0, 0.25]], "relaxed_in": "r²SCAN", "starting_structure": "a calculated one from the Open Quantum Materials Database"}, "values": {"resistivity_300K_microohm_cm": null}, "ground_state": {"method": "r²SCAN", "program": "dft", "energy_above_hull_meV_per_atom": 0, "magnetic_order": "none"}, "notes_on_the_results": {"notes": ["No value is given. It is a semimetal or a poor metal, with a plasma energy of 0.4 eV in r²SCAN, whose few carriers depend too much on the functional and the mesh.", "The run's numbers follow all the same. They may be far off.", "By the Boltzmann equation, phonons give a perfect crystal 84.0 μΩ cm at 300 K.", "Carriers, in r²SCAN: a plasma energy of 0.42 eV, 0.02 states per eV per atom at the Fermi level, and a root mean square speed of 0.34 × 10⁶ m/s.", "Scattering: λ = 0.02, and λ_tr = 0.02 with each collision counted by how much it turns the current. Half of λ_tr comes from phonons under 13.0 meV. The lifetime, by Drude's formula, is 333 fs.", "In μΩ cm, the resistivity is 1207 λ_tr over the square of the plasma energy in eV, times 0.98 for how fully 300 K excites the phonons, and times 0.75 for the rest: the current favours the states that scatter least, and the bands change within kT of the Fermi level. With only the temperature and the phonons' excitation changed, as in Ziman's formula, it rises by 0.350% per K at 300 K, and falls to 15.8 μΩ cm at 77 K, where that formula errs high. Half of the resistivity at 77 K comes from phonons under 12.7 meV.", "The mean free path, weighted by the current, is 184 nm. A square wire 8 nm wide along an edge of the cubic cell would have 1498 μΩ cm, if its walls scatter every electron diffusely. Wires in other directions may differ: in our two tests on cubic metals, they gave up to 7% more in NiAl, and about twice as much in ReO₃.", "By Drude's formula, the resistivity is scaled from the plasma energy on the Fermi surface's mesh to the converged one. The mean free path isn't scaled, and its change with the mesh isn't given. With an eighth of the points on the mesh for the Fermi surface, the resistivity comes out 8% lower, and the wire's differs by 1%. That is usually mostly the coarser mesh's own error, and no error bar. The full mesh's density of states is within 3% of the converged one. The phonons' own mesh wasn't refined.", "The remaining notes are on the crystal's structure and ground state.", "The ground state's bands, in r²SCAN, touch or overlap only slightly, and that functional can close a real gap."], "on_the_method": {"known_error": "In our tests it gave 0.35 to 1.6 times the measured resistivities of 37 compounds, and typically 0.85 times. Those runs had passed the checks that this one failed."}}, "run_times": {"this_property": ["r²SCAN single point, 2 runs (14 atoms): 11 s (3×3×3 k-mesh) and 25 s (6×6×6 k-mesh) on 4 vCPUs (AMD EPYC).", "r²SCAN relaxation (14 atoms, 5×5×5 k-mesh, 2 steps): 9 s on 16 vCPUs (AMD EPYC).", "r²SCAN DFPT electron–phonon coupling with its ground state, Boltzmann resistivity and Eliashberg equations (14 atoms, 4×4×4 k-mesh, 2×2×2 q-mesh, 10×10×10 fine k- and q-mesh): 24 min on 60 vCPUs (AMD EPYC).", "Together these used 24 vCPU-hours."]}}